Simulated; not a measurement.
{"formula": "SrMgPdZn2", "space_group": "Imm2", "property": "relaxed structure and formation energy", "method": {"name": "r²SCAN", "program": "dft", "known_error": "On alloys and other crystals with few anions or none in our tests, it missed measured formation enthalpies by 0.05 eV per atom and volumes by 1.5% on average. Its competing phases and elements may have used any of our builds. Put on one zero, their energies agreed within 0.13 meV per atom in nine of ten, but about one magnetic run in fifty ended in another state."}, "notes": ["A learned potential took the relaxation's first steps, and DFT finished it. No distortion of lower symmetry was looked for, except any that an order of spins or orbitals brings, so the crystal may be unstable against one.", "The hull is built from a list of measured and predicted phases of these elements, in the same method. Most of those were relaxed by a learned potential and then loosely by DFT, which in a few left the potential's cell as it was.", "In our tests the cohesive energies of 22 transition metals missed by 0.4 eV per atom on average, and a compound carries its elements' errors in proportion.", "The states at the Fermi level are averaged over about 0.1 eV.", "A label such as Zn1 counts that element's sites, in the structure's order.", "Our list of phases has no other structure of this formula, so none was compared."], "structure": {"cell": {"a": 4.236, "b": 4.312, "c": 11.665}, "sites": [["Sr", "2a", 0, 0, 0], ["Mg", "2b", 0, 0.5, 0.2423], ["Pd", "2a", 0, 0, 0.6074], ["Zn", "2a", 0, 0, 0.3874], ["Zn", "2b", 0, 0.5, 0.7419]], "relaxed_in": "r²SCAN", "before_relaxation": {"source": "a calculated one from the Alexandria database", "space_group": "Imm2", "cell": {"a": 4.26, "b": 4.378, "c": 11.76}, "sites": [["Sr", "2a", 0, 0, 0], ["Mg", "2b", 0, 0.5, 0.2422], ["Pd", "2a", 0, 0, 0.6065], ["Zn", "2a", 0, 0, 0.3868], ["Zn", "2b", 0, 0.5, 0.7407]]}}, "values": {"formation_energy_eV_per_atom": -0.394, "energy_above_hull_meV_per_atom": 40, "cohesive_energy_eV_per_atom": 2.5, "band_gap_eV": 0.0, "states_at_fermi_level_per_eV_per_atom": 0.44, "unenhanced_sommerfeld_coefficient_mJ_per_K2_per_mol_of_atoms": 1.03, "density_g_per_cm3": 5.44, "volume_Å3_per_atom": 21.31, "magnetic_order": "none", "dimensions_of_bonding": 3, "is_polar": true, "nearest_neighbours_Å": {"Pd–Zn": 2.57, "Mg–Pd": 2.64, "Sr–Pd": 3.27}, "neighbours": {"Sr": "4 Pd at 3.27 Å, 8 Zn (4 at 3.30, 2 at 3.53 and 2 at 3.70 Å) and 4 Mg (2 at 3.55 and 2 at 3.68 Å)", "Mg": "2 Pd at 2.64 Å, 6 Zn (2 at 2.74 and 4 at 3.02 Å) and 4 Sr (2 at 3.55 and 2 at 3.68 Å) [distorted cuboctahedron]", "Pd": "3 Zn (1 at 2.57 and 2 at 2.67 Å), 2 Mg at 2.64 Å and 4 Sr at 3.27 Å", "Zn1": "1 Pd at 2.57 Å, 2 Zn at 2.71 Å, 2 Mg at 2.74 Å and 4 Sr at 3.30 Å", "Zn2": "2 Pd at 2.67 Å, 2 Zn at 2.71 Å, 4 Mg at 3.02 Å and 4 Sr (2 at 3.53 and 2 at 3.70 Å)"}, "lowest_mixture_of_other_formulas": [{"formula": "SrZn2", "space_group": "Imma", "share_of_atoms": 0.6, "formation_energy_eV_per_atom": -0.246, "structure_is_from": "the Materials Project"}, {"formula": "MgPd", "space_group": "Pm-3m", "share_of_atoms": 0.4, "formation_energy_eV_per_atom": -0.717, "structure_is_from": "the Materials Project"}], "energy_above_that_mixture_meV_per_atom": 40}, "notes_on_the_results": {"notes": ["The formation energy is relative to fcc Sr (ferromagnetic in r²SCAN, unlike the real metal; the moments lower that metal by about 8 meV per Sr atom), hcp Mg, fcc Pd (ferromagnetic in r²SCAN, unlike the real metal; the moments lower that metal by about 10 meV per Pd atom) and hcp Zn.", "No lower state came from starting with parallel spins."]}, "run_times": {"relaxation_and_ground_state": ["The learned potential PET-MAD, first guess at the structure, which DFT may not use (5 atoms): 11 s on 4 vCPUs (AMD EPYC).", "r²SCAN single point, 5 runs (5 atoms): from 9 s (288 k-points, light settings) to 21 s (864 k-points) on 4 vCPUs, summing to 71 s.", "r²SCAN relaxation (5 atoms, 432 k-points, 5 steps): 24 s on 4 vCPUs (AMD EPYC).", "r²SCAN relaxation (5 atoms, 864 k-points, 5 steps): 13 s on 16 vCPUs (AMD EPYC).", "r²SCAN single point with band energies (5 atoms, 400 k-points, bands at 327 k-points): 70 s on 4 vCPUs (Intel Xeon).", "Together these used 15 vCPU-minutes."]}}